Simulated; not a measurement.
{"formula": "C7H5MnNO5", "space_group": "P2_1/c", "property": "Bader charges", "method": {"name": "r²SCAN+rVV10, with Bader's analysis of the density", "program": "our DFT code", "known_error": "In our tests on over 100 crystals, our DFT code's and VASP's mean charges of an element differed by 0.01 e in the median, and by about 0.3 e at most, in perchlorates, where our DFT code's match a calculation with all the electrons."}, "notes": ["Sites are numbered by element in the order of the structure's list, and are given only where an element's atoms differ by 0.05 e or more.", "A Bader charge is not an oxidation state: in a salt it's usually smaller, and in an alloy it also counts how the atoms share the space.", "Our own script averages the atoms' charges, and gives any maximum of the density on a bond between two like atoms of a non-metal or metalloid to those atoms.", "The remaining notes are on the crystal's structure and ground state.", "Without a U, the gap in r²SCAN+rVV10 of a compound with moments on an open d shell can be several times too narrow.", "r²SCAN+rVV10 can choose the wrong magnetic order, or give one to a crystal that really has none."], "values": {"mean_charges_e": {"N": -1.36, "H": 0.32, "Mn": 1.6, "C": 0.65, "O": -1.28}, "charges_of_unlike_sites_e": {"H1": 0.12, "H2": 0.62, "H3": 0.11, "H4": 0.63, "H5": 0.13, "C1": -0.04, "C2": 0.54, "C3": -0.01, "C4": 1.77, "C5": 0.0, "C6": 0.54, "C7": 1.74}, "mean_basin_volumes_Å3": {"N": 13.0, "H": 4.3, "Mn": 10.2, "C": 8.2, "O": 15.7}}, "structure": {"cell": {"a": 6.528, "b": 14.673, "c": 9.281, "beta": 123.77}, "sites": [["N", "4e", 0.2255, 0.0897, 0.4657], ["H", "4e", 0.016, 0.654, 0.2669], ["H", "4e", 0.1706, 0.6466, 0.6052], ["H", "4e", 0.2107, 0.5107, 0.43], ["H", "4e", 0.3593, 0.6793, 0.5665], ["H", "4e", 0.4585, 0.013, 0.685], ["Mn", "4e", 0.3896, 0.2196, 0.6141], ["C", "4e", 0.0239, 0.5744, 0.793], ["C", "4e", 0.0449, 0.0883, 0.2965], ["C", "4e", 0.0616, 0.508, 0.2942], ["C", "4e", 0.1, 0.1627, 0.7934], ["C", "4e", 0.2184, 0.5734, 0.9677], ["C", "4e", 0.3094, 0.0098, 0.549], ["C", "4e", 0.3396, 0.66, 0.061], ["O", "4e", 0.1251, 0.1812, 0.9355], ["O", "4e", 0.1734, 0.2117, 0.7208], ["O", "4e", 0.3422, 0.6375, 0.6424], ["O", "4e", 0.364, 0.7205, 0.9725], ["O", "4e", 0.4106, 0.6673, 0.2163]], "relaxed_in": "r²SCAN+rVV10", "starting_structure": "a measured one from the Crystallography Open Database"}, "ground_state": {"method": "r²SCAN+rVV10", "program": "our DFT code", "energy_above_hull_meV_per_atom": 178, "magnetic_order": "antiferromagnetic"}, "notes_on_the_results": {"notes": ["The basins leave out 2% of the cell, where the density is under 0.001 electrons per bohr³."]}, "run_times": {"this_property": ["Our DFT code, r²SCAN+rVV10 single point with Bader charges (152 atoms, 32 k-points, spin-polarised): 6.5 min on 16 vCPUs (AMD EPYC)."]}}